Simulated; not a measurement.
{"formula": "Rh4Pt", "space_group": "Immm", "property": "plasma frequency and Fermi velocity", "method": {"name": "r²SCAN", "program": "The DFT code and BoltzTraP2 26.3.1", "known_error": "In our tests on 28 metals, its plasma frequencies missed the measured ones by 13% in the median and were mostly too high, most of all in the magnets Fe and FeSn, at 1.7 and 2.6 times the measured."}, "notes": ["BoltzTraP2 interpolated the bands from 10728 irreducible k-points. The sums over the Fermi surface are at 300 K, without spin–orbit coupling. The plasma frequency is Drude's, unscreened. All electrons are taken to have one mean free path λ, which isn't calculated. Correlations that make electrons heavier are left out.", "The remaining notes are on the crystal's structure and ground state.", "Another structure of this formula, one from Alexandria in space group I4/m, lies 6 meV per atom below the crystal."], "values": {"plasma_frequency_eV": 8.61, "rms_fermi_velocity_1e5_m_per_s": 5.43, "resistivity_times_mean_free_path_1e-16_ohm_m2": 3.84, "lowest_plasma_frequency_eV": 8.22, "highest_plasma_frequency_eV": 8.96, "resistivity_times_mean_free_path_along_best_axis_1e-16_ohm_m2": 3.5, "resistivity_times_mean_free_path_along_worst_axis_1e-16_ohm_m2": 4.26}, "structure": {"cell": {"a": 2.706, "b": 3.825, "c": 13.557}, "sites": [["Rh", "4i", 0, 0, 0.2011], ["Rh", "4i", 0, 0, 0.3974], ["Pt", "2a", 0, 0, 0]], "relaxed_in": "r²SCAN", "starting_structure": "a calculated one from the Alexandria database"}, "ground_state": {"method": "r²SCAN", "program": "dft", "energy_above_hull_meV_per_atom": 7, "magnetic_order": "none"}, "notes_on_the_results": {"notes": ["The plasma frequency is 8.96 eV along a, 8.63 along b and 8.22 along c, with a root mean square of 8.61. On their own k-mesh, these sums have 1.35 states per eV and atom at the Fermi level.", "The resistivity times λ is 3.50 × 10⁻¹⁶ Ω m² along a, 3.85 along b and 4.26 along c, with a harmonic mean of 3.84."]}, "run_times": {"this_property": ["r²SCAN single point with band energies, 6 runs (5 atoms, 560 k-points): from 16 s (bands at 197 k-points) to 26 s (bands at 320 k-points) on 4 vCPUs, summing to 2.1 min.", "r²SCAN single point with band energies, 12 runs (5 atoms, 560 k-points): from 9 s (bands at 1,197 k-points) to 16 s (bands at 1,341 k-points) on 16 vCPUs (AMD EPYC), summing to 2.5 min.", "BoltzTraP2, band interpolation and Boltzmann transport, 3 runs (5 atoms): from 19 s (11 bands, 197 irreducible k-points) to 40 s (12 bands, 1,296 irreducible k-points) on 4 vCPUs (AMD EPYC), summing to 81 s.", "BoltzTraP2, band interpolation and Boltzmann transport, 2 runs (5 atoms, 12 bands): 41 s (3,591 irreducible k-points) and 11 min (10,728 irreducible k-points) on 32 vCPUs (AMD EPYC).", "Together these used 7.1 vCPU-hours."]}}